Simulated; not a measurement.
{"formula": "CeU3O8", "space_group": "Cmmm", "property": "relaxed structure and formation energy", "method": {"name": "r²SCAN+U (U = 1 eV on Ce and 1 eV on uranium)", "program": "our DFT code", "known_error": "On oxides and halides of Ce and uranium in our tests, it missed measured formation enthalpies by 0.04 eV per atom on average."}, "notes": ["A learned potential took the relaxation's first steps, and DFT finished it. No distortion of lower symmetry was looked for, except any that an order of spins or orbitals brings, so the crystal may be unstable against one.", "The hull is built from a list of measured and predicted phases of these elements, in the same method. Most of those were relaxed by a learned potential and then loosely by DFT, which in a few left the potential's cell as it was.", "The energies of the metals with a U, and of O₂, F₂ and Cl₂, each have a shift that is fitted to measured formation enthalpies.", "A label such as U1 counts that element's sites, in the structure's order.", "The formation energy is relative to Ce's fitted energy, uranium's fitted energy and O₂'s fitted energy.", "The moments on uranium are the spins alone, without the orbital moment, which opposes the spin and is usually as large or larger. The real moments on uranium, and their order, may be quite different, or they may vanish.", "Uranium has no stable isotope, so this crystal is radioactive.", "The formation energy isn't corrected for spin–orbit coupling.", "r²SCAN+U can choose the wrong magnetic order, or give one to a crystal that really has none."], "caution": "Some of these results are doubtful; see the notes after them.", "structure": {"cell": {"a": 7.729, "b": 10.938, "c": 3.886}, "sites": [["Ce", "2a", 0, 0, 0], ["U", "2b", 0.5, 0, 0], ["U", "4f", 0.25, 0.25, 0.5], ["O", "4j", 0, 0.1354, 0.5], ["O", "4j", 0, 0.3825, 0.5], ["O", "8p", 0.2355, 0.3744, 0]], "relaxed_in": "r²SCAN+U (U = 1 eV on Ce and 1 eV on uranium)", "before_relaxation": {"source": "a calculated one, made by putting other elements into a structure from the Materials Project or the Crystallography Open Database and relaxing it with the learned potential PET-OMat", "space_group": "Cmmm", "cell": {"a": 7.679, "b": 10.877, "c": 3.844}, "sites": [["Ce", "2a", 0, 0, 0], ["U", "2b", 0.5, 0, 0], ["U", "4f", 0.25, 0.25, 0.5], ["O", "4j", 0, 0.1334, 0.5], ["O", "4j", 0, 0.3776, 0.5], ["O", "8p", 0.241, 0.3724, 0]]}}, "values": {"formation_energy_eV_per_atom": -3.731, "energy_above_hull_meV_per_atom": 0, "band_gap_eV": 0.0, "states_at_fermi_level_per_eV_per_atom": 0.09, "unenhanced_sommerfeld_coefficient_mJ_per_K2_per_mol_of_atoms": 0.21, "density_g_per_cm3": 9.93, "volume_Å3_per_atom": 13.69, "magnetic_order": "ferromagnetic", "kind_of_order_is_decided_in_this_method": false, "net_moment_μB_per_formula_unit": 6.0, "band_gap_with_spin_orbit_eV": 0.0, "states_at_fermi_level_with_spin_orbit_per_eV_per_atom": null, "dimensions_of_bonding": 3, "is_polar": false, "nearest_neighbours_Å": {"U–O": 2.28, "Ce–O": 2.44}, "neighbours": {"Ce": "8 O (4 at 2.44 and 4 at 2.46 Å) [CeO₈ cube]", "U1": "8 O (4 at 2.28 and 4 at 2.33 Å) [UO₈ cube]", "U2": "8 O (2 at 2.30, 4 at 2.37 and 2 at 2.42 Å) [UO₈ cube]", "O1": "2 U at 2.30 Å and 2 Ce at 2.44 Å", "O2": "4 U (2 at 2.33 and 2 at 2.42 Å)", "O3": "3 U (1 at 2.28 and 2 at 2.37 Å) and 1 Ce at 2.46 Å"}, "shortest_distances_of_other_pairs_Å": {"Ce–U": 3.86, "U–U": 3.86, "Ce–Ce": 3.89}, "lowest_mixture_of_other_formulas": [{"formula": "UO2", "space_group": "Cmce", "share_of_atoms": 0.5, "formation_energy_eV_per_atom": -3.696, "structure_is_from": "our own calculations"}, {"formula": "CeUO4", "space_group": "R-3m", "share_of_atoms": 0.5, "formation_energy_eV_per_atom": -3.764, "structure_is_from": "the Materials Project"}], "energy_above_that_mixture_meV_per_atom": -1}, "repeats": [{"of": "relaxation and ground state", "report": ["VASP relaxed CeU₃O₈ again in r²SCAN+U, from our DFT code's structure and magnetic order, with VASP's own PAW files. Our DFT code's values are in brackets.", "It has space group Cmmm, with a = 7.729 Å (7.729 Å), b = 10.945 Å (10.938 Å), c = 3.891 Å (3.886 Å), and no atom shifted by more than 0.004 Å within the cell.", "Formation energy: −3.730 eV per atom (−3.731).", "Volume: 13.71 Å³ per atom (13.69).", "Gap: 0.00 eV (0.00).", "Net moment: 6.00 μB per formula unit (6.00).", "Largest site moment: 1.72 μB (1.69).", "VASP's U acts within its atomic spheres, on other orbitals than our DFT code's, so the codes differ more than they would without a U. VASP's fitted energies for Ce, U and O were matched to our DFT code's results, so the formation energies agree partly by construction.", "In the repeat of the ground state's state, each element's largest moment in μB is Ce 0.81 (0.81) and U 1.72 (1.69).", "The repeat ended in the magnetic order that it was started in.", "VASP can't search for the lowest filling of the f orbitals, so it was started from the one that our DFT code found, and kept that. Started from free atoms instead, it finds the same filling."], "run_times": {"this_calculation": ["The learned potential PET-OMat, finite-difference Hessian to precondition DFT's relaxation (12 atoms): 8 s on 4 vCPUs (AMD EPYC)."]}}], "notes_on_the_results": {"notes": ["The values with spin–orbit coupling rest on a further run, with no atom moved and the spins started along c. All the others leave it out. The states vary steeply with energy near the Fermi level, so their average can be far from the density at that level itself.", "The states at the Fermi level are averaged over about 0.1 eV. Its bands overlap so little that this average may be what gives it most of them, so they and the Sommerfeld coefficient are only rough.", "Through its 8 O, Ce shares edges with 2 Ce and 10 U. Through its 8 O, U1 shares edges with 2 Ce and 10 U. Through its 8 O, U2 shares edges with 4 Ce and 8 U.", "Another structure of this formula, one built by analogy with a form of CeTh₃O₈, in space group R-3m, lies 13 meV per atom above the crystal.", "The relaxed crystal is itself among the listed phases, one built by analogy.", "The magnetic order is undecided, since the lowest states are too close to rank with confidence.", "The gap depends on the order: in r²SCAN+U and on the same k-points, another state, with opposed spins and no net moment, has a gap of 0.32 eV.", "An order of the f orbitals strains the crystal by up to 0.5% and shifts atoms by up to 0.09 Å, which is averaged out in the structure that is given. Before that averaging, U1 has 8 O (4 at 2.25, 2 at 2.32 and 2 at 2.41 Å); half of U2 has 8 O at 2.30 to 2.43 Å and half has 8 O at 2.28 to 2.43 Å; Ce has 8 O at 2.40 to 2.49 Å.", "Occupations of the f shells' natural orbitals, out of 1 for each spin, with U = 1 eV on Ce and 1 eV on uranium: Ce, majority 0.85, 0.06, 0.03, 0.02 × 2, 0.01 × 2 and minority 0.05, 0.02 × 2, 0.01 × 4; U1, majority 0.98, 0.37, 0.23, 0.16, 0.09 × 2, 0.07 and minority 0.18, 0.10, 0.09, 0.07, 0.06 × 2, 0.04; U2, majority 0.97, 0.96, 0.16, 0.10, 0.06 × 2, 0.05 and minority 0.13, 0.06 × 2, 0.05, 0.04, 0.03 × 2. These 5f orbitals are found without spin–orbit coupling, which would mix them, so the real states are combinations of them.", "The electrons with a U may settle in several states, and this is the lowest that a search found in this cell. The orbitals with a U have less symmetry than the starting structure, and the atoms were free to follow. The moment on Ce is the spin alone, without the orbital moment, which opposes the spin and is usually larger.", "Any gap is under 0.05 eV, as the valence and conduction bands touch or nearly do.", "With spin–orbit coupling any gap is at most 0.03 eV.", "The crystal comes out as a metal with its U, which suits insulators: a U favours moments, and an order of charges or orbitals that would open a gap can be missed."]}, "run_times": {"relaxation_and_ground_state": ["Our DFT code, r²SCAN+U single point, 7 runs (12 atoms): from 81 s (36 k-points, spin-polarised, light settings) to 16 min (54 k-points, spin-polarised) on 4 vCPUs (Intel Xeon), summing to 35 min.", "Our DFT code, r²SCAN+U single point, 36 runs (spin-polarised, light settings): from 32 s (12 atoms, 128 k-points) to 22 min (24 atoms, 64 k-points) on 16 vCPUs, summing to 5.5 h.", "Our DFT code, r²SCAN+U search for the lowest filling of the orbitals, 3 runs (12 atoms, 16 k-points, spin-polarised, light settings): 5.2 to 12 min each on 4 vCPUs (Intel Xeon), summing to 25 min.", "Our DFT code, r²SCAN+U relaxation, with its SCF unconverged, 10 runs (spin-polarised): from 2.0 min (12 atoms, 240 k-points) to 7.3 min (12 atoms, 588 k-points) on 16 vCPUs, summing to 46 min.", "Our DFT code, r²SCAN+U relaxation, with its SCF unconverged, 2 runs (48 atoms, 160 k-points, spin-polarised): 13 to 37 min each on 32 vCPUs (Intel Xeon).", "Our DFT code, r²SCAN+U relaxation, 3 runs (12 atoms, spin-polarised): from 3.2 min (240 k-points, 4 steps) to 31 min (250 k-points, 15 steps) on 16 vCPUs, summing to 60 min.", "Our DFT code, r²SCAN+U relaxation, 8 runs (spin-polarised): from 11 min (12 atoms, 240 k-points, 5 steps) to 70 min (24 atoms, 320 k-points, 2 steps) on 32 vCPUs (Intel Xeon), summing to 5.2 h.", "Our DFT code, r²SCAN+U single point, with its SCF unconverged, 2 runs (24 atoms, spin-polarised, light settings): 4.1 min (64 k-points) and 6.9 min (4×4×4 k-mesh) on 16 vCPUs.", "Our DFT code, r²SCAN+U relaxation, out of memory (48 atoms, 160 k-points, spin-polarised): 11 s on 32 vCPUs (Intel Xeon).", "Our DFT code, r²SCAN+U single point with band energies, 4 runs (12 atoms, 640 k-points, spin-polarised): from 4.6 min (bands at 14 k-points) to 13 min (bands at 667 k-points) on 16 vCPUs (Intel Xeon), summing to 29 min.", "Our DFT code, r²SCAN+U single point with density of states (12 atoms, 128 k-points, 1,024-point k-mesh for the density of states, spin-polarised): 2.0 min on 16 vCPUs (Intel Xeon).", "Our DFT code, r²SCAN+U+SOC single point with density of states (12 atoms, 128 k-points, 1,024-point k-mesh for the density of states): 7.7 min on 16 vCPUs (AMD EPYC).", "Our DFT code, r²SCAN+U+SOC single point with band energies (12 atoms, 128 k-points, bands at 18 k-points): 13 min on 16 vCPUs (Intel Xeon).", "Together these used 331 vCPU-hours."]}}